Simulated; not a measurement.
{"formula": "Sr2Au4Ga3Al", "space_group": "P-4m2", "property": "electric field gradients and quadrupole couplings", "method": {"name": "r²SCAN", "program": "dft", "known_error": "These runs use's own PAW data, which differ from the ground state's."}, "notes": ["The gradients are for atoms at rest. Vzz is the tensor's principal value of largest size. A coupling is the size of eQVzz/h, for the isotope's tabulated quadrupole moment Q (Stone, IAEA, INDC(NDS)-0833, 2021). A site's number counts its element's sites in the structure's order.", "Spin–orbit coupling is left out, which can move the gradients at and beside Au. In our tests it moved some heavy elements' by next to nothing, and Bi's in Bi₂Se₃ by over half."], "caution": "Some of these results are doubtful; see the notes after them.", "values": {"sites": {"Sr": {"Vzz_1e21_V_per_m2": 1.27, "asymmetry": 0.4, "isotope": "87Sr", "quadrupole_coupling_size_MHz": 9.37, "highest_NQR_line_MHz": 1.54}, "Au1": {"Vzz_1e21_V_per_m2": 6.0, "asymmetry": 0.0, "Vzz_axis": "along c", "isotope": "197Au", "quadrupole_coupling_size_MHz": 79.4, "highest_NQR_line_MHz": 39.7}, "Au2": {"Vzz_1e21_V_per_m2": 5.52, "asymmetry": 0.0, "Vzz_axis": "along c", "isotope": "197Au", "quadrupole_coupling_size_MHz": 73.0, "highest_NQR_line_MHz": 36.5}, "Au3": {"Vzz_1e21_V_per_m2": 2.14, "asymmetry": 0.01, "Vzz_axis": "along c (towards a neighbouring Ga)", "isotope": "197Au", "quadrupole_coupling_size_MHz": 28.3, "highest_NQR_line_MHz": 14.2}, "Ga1": {"Vzz_1e21_V_per_m2": -1.89, "asymmetry": 0.0, "isotope": "69Ga", "quadrupole_coupling_size_MHz": 7.81, "highest_NQR_line_MHz": 3.91}, "Ga2": {"Vzz_1e21_V_per_m2": null}, "Al": {"Vzz_1e21_V_per_m2": -1.08, "asymmetry": 0.0, "isotope": "27Al", "quadrupole_coupling_size_MHz": 3.83, "highest_NQR_line_MHz": 1.15}}}, "structure": {"cell": {"a": 4.493, "c": 10.564}, "sites": [["Sr", "2g", 0, 0.5, 0.2473], ["Au", "1a", 0, 0, 0], ["Au", "1b", 0.5, 0.5, 0], ["Au", "2g", 0, 0.5, 0.6272], ["Ga", "1c", 0.5, 0.5, 0.5], ["Ga", "2g", 0, 0.5, 0.8733], ["Al", "1d", 0, 0, 0.5]], "relaxed_in": "r²SCAN", "starting_structure": "a calculated one from the Alexandria database"}, "ground_state": {"method": "r²SCAN", "program": "dft", "energy_above_hull_meV_per_atom": 4, "magnetic_order": "none"}, "notes_on_the_results": {"notes": ["In 10²¹ V/m², Vzz comes out as −0.39 (asymmetry 0.35) at Ga2. That isn't given as a value, since it changes much with the k-points.", "At Au3, a coarser mesh of k-points changes the gradient by 22%.", "By Löwdin's projections in the DFT code, Au1's d orbitals hold 9.61 electrons, and dxy + dx²−y² − (dxz + dyz)/2 − dz² is 0.00, with z along the axis of Vzz; Au2's d orbitals hold 9.60 electrons, and dxy + dx²−y² − (dxz + dyz)/2 − dz² is 0.00, with z along the axis of Vzz; Au3's d orbitals hold 9.56 electrons, and dxy + dx²−y² − (dxz + dyz)/2 − dz² is −0.02, with z along the axis of Vzz. These counts move charge from anions to cations, so they compare only between sites with like neighbours, and to about 0.03 electron. A positive imbalance makes Vzz more positive, but uneven p orbitals, which aren't counted, often outweigh it.", "The gradient at Au1, Au2 and Au3 is less sure than the known error says. Those of linear gold(I) were 11 to 38% too small, and those of square-planar gold(III) up to 1.9 mm/s off, most of all where the measured one is near zero.", "At Sr, Ga1 and Al, a coarser mesh of k-points may change the gradient by up to a quarter, or by 0.04 × 10²¹ V/m² where it is small."]}, "run_times": {"this_property": ["r²SCAN single point with electric field gradients (10 atoms, 1,960 k-points): 4.4 min on 4 vCPUs (Intel Xeon).", "r²SCAN single point with electric field gradients on a coarser k-mesh as a check (10 atoms, 864 k-points): 52 s on 4 vCPUs (Intel Xeon).", "r²SCAN single point (10 atoms, 432 k-points): 46 s on 4 vCPUs (AMD EPYC).", "Together these used 24 vCPU-minutes."]}}